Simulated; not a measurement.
{"formula": "W3Se2S4", "space_group": "P3m1", "property": "refractive index and optical absorption", "method": {"name": "r²SCAN with spin–orbit coupling, by independent particles, with the shift that would give HSE06's gap without the coupling, and without excitons, local fields or phonons", "program": "dft", "known_error": "In our tests it missed 15 measured gaps of compounds of Tl, Pb or Bi by 0.4 eV on average, mostly too low, and eight refractive indices were 4% too high."}, "notes": ["Each transition is smeared by 0.1 eV, which limits how well an onset is placed.", "Local fields would lower the index and the absorption most for light polarised perpendicular to its layers. In our tests on four layered semiconductors, that index less the one within the layers was 0.2 to 0.6 too high, so a large birefringence may be half the real one, and a small one many times too small or of the wrong sign.", "The onsets share the error of HSE06's gap. In our tests on 150 semiconductors to which it gave 1 to 4 eV, HSE06 missed the measured gap by 0.3 eV on average, and was up to about 1 eV too narrow in ionic ones.", "The remaining notes are on the crystal's structure and ground state.", "With spin–orbit coupling a gap in r²SCAN+rVV10 is usually too narrow, so it needn't be nearer the real one than the gap without."], "caution": "Some of these results are doubtful; see the notes after them.", "values": {"refractive_index_at_long_wavelengths": 3.32, "electronic_permittivity": 11.0, "refractive_index_at_589_nm": 3.99, "refractive_index_at_589_nm_by_polarisation": {"across c": 4.39, "along c": 3.03}, "birefringence_at_long_wavelengths": 0.731, "birefringence_at_589_nm": 1.366, "abbe_number": null, "onset_of_direct_absorption_at_1_per_μm_eV": 1.82, "onset_above_band_gap_eV": 0.71, "onset_of_direct_absorption_at_10_per_μm_eV": 2.35, "direct_absorption_at_589_nm_per_μm": 4.5, "efficiency_of_an_ideal_solar_cell_0.5_μm_thick_by_direct_absorption_percent": 14.9}, "structure": {"cell": {"a": 3.21, "c": 19.662}, "sites": [["W", "1a", 0, 0, 0], ["W", "1a", 0, 0, 0.3569], ["W", "1b", "1/3", "2/3", 0.6729], ["Se", "1b", "1/3", "2/3", 0.0864], ["Se", "1b", "1/3", "2/3", 0.9136], ["S", "1a", 0, 0, 0.5941], ["S", "1a", 0, 0, 0.7517], ["S", "1b", "1/3", "2/3", 0.2781], ["S", "1b", "1/3", "2/3", 0.4357]], "relaxed_in": "r²SCAN+rVV10", "starting_structure": "a calculated one from the Alexandria database"}, "ground_state": {"method": "r²SCAN+rVV10", "program": "dft", "energy_above_hull_meV_per_atom": 20, "magnetic_order": "none"}, "notes_on_the_results": {"notes": ["Every transition is moved up by 0.31 eV, which without the coupling would make the least direct gap 1.37 eV, as in HSE06. The coupling narrows r²SCAN's least direct gap by 0.26 eV, to 0.80 eV, which the shift makes 1.11 eV. The band gap is taken as 1.11 eV too, since the change in r²SCAN's would leave the one in HSE06 at 1.13 eV, above that direct gap.", "Direct absorption that is under 1 per μm, but can still matter in a thick piece, begins at the least direct gap of 1.11 eV.", "Some polarisation reaches 1 per μm at 1.81 eV, and at 2.44 eV all of them do, a spread of 0.64 eV. By axis, it is first reached at 1.81 eV across c and 2.44 eV along c.", "Up to 8 eV, the mean ε₂, smoothed, has peaks of 12 at 3.3 eV and 11 at 5.7 eV.", "Light of 589 nm lies above the direct gap, so the index there is the real part of a complex one, which we haven't tested and which can change fast with the wavelength. The mean index rises by 0.2278 from 656 to 486 nm, for an Abbe number of 13.2, which doesn't count, since the crystal absorbs at or near those wavelengths.", "Sunlight (AM1.5G) offers 43.9 mA/cm² above the band gap of 1.11 eV, of which a film 500 nm thick on a mirror, with no reflection at its front, absorbs 20.2. With only the radiative loss of a perfect absorber with that gap, a film's efficiency would be 14.9%.", "Without the coupling, by the same functional and shift, absorption would reach 1 per μm at 2.02 eV, which is 0.65 eV above its band gap of 1.37 eV; the spread between polarisations would be 0.62 eV; at 589 nm the absorption would be 3.9 per μm and the index 4.08; a film's efficiency would be 14.7%.", "The remaining notes are on the crystal's structure and ground state.", "At its size, the gap in r²SCAN+rVV10 is typically 20 to 40% too narrow, by our tests, and can be under half the real one."]}, "run_times": {"this_property": ["r²SCAN single point, 2 runs (9 atoms): 9 s (98 k-points) and 14 s (288 k-points) on 4 vCPUs (AMD EPYC).", "r²SCAN single point with band energies, 2 runs (9 atoms, 98 k-points): 11 s (bands at 15 k-points) and 18 s (bands at 72 k-points) on 4 vCPUs (AMD EPYC).", "HSE06 single point with band energies (9 atoms, 144 k-points, bands at 3 k-points): 53 s on 16 vCPUs (AMD EPYC).", "r²SCAN+SOC single point with band energies (9 atoms, 98 k-points, with a search for the band edges over many further k-points): 12 s on 16 vCPUs (AMD EPYC).", "r²SCAN+SOC single point with independent-particle optics (9 atoms, 294 k-points, 7,938-point k-mesh for the optics, 100 empty bands): 14 min on 32 vCPUs (AMD EPYC).", "r²SCAN single point with independent-particle optics (9 atoms, 294 k-points, 7,938-point k-mesh for the optics, 50 empty bands): 3.3 min on 16 vCPUs (AMD EPYC).", "r²SCAN single point with independent-particle optics (9 atoms, 144 k-points, 50 empty bands): 3.5 min on 4 vCPUs (AMD EPYC).", "Together these used 9.0 vCPU-hours."]}}